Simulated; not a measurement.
{"series": "H at the O vacancy of amorphous HfO₂ in a stack of amorphous HfO₂ on amorphous SiO₂, by its depth at interface 1, amorphous HfO₂ under amorphous SiO₂", "what_changes": "its depth, and with it the local bonds and strain, which differ from site to site", "about": "These values are gathered from the members' own records, and the series may have further members that aren't given here. A pair of members is compared in the methods that have both. The methods disagree on it if two put it in opposite orders, each by more than any stated margin, and it's otherwise too close to tell if one is within that margin. Signs are counted likewise. A percentage is null where the mean size is within the margin. Agreement between methods doesn't show that they're right.", "quantities": [{"quantity": "the binding energy against the free atoms or radicals, in eV, with the Fermi level at mid-gap in amorphous HfO₂", "methods_and_checks": ["Plane-wave PAW DFT, with waves that fade out about a cutoff of 510 eV and end at 561, the one k-point (¼, ¼, ¼) and 0.01 eV of Gaussian smearing. The meta-GGA r²SCAN and the screened hybrid HSE06 each relaxed all the atoms, at a fixed lattice. The learned potential PET-MAD proposed the forms. Each defect is in its lowest held charge, and a group such as OH is whole unless a note says otherwise. A layer's band edges are calculated apart, in the same functional on a k-mesh, and lined up by the potential at its inner atoms. They are the bulk material's, and lack a thin layer's confinement, though a monolayer's are those of the lone sheet. A crystal's have r²SCAN's shift from spin–orbit coupling, which nothing else has, and a glass's lie in the tails of its bands. Against 10 measured activation energies of H₂'s reaction with dangling bonds and of the H's loss, with zero-point terms, HSE06 was 0.35 eV off on average (16% of their size). That missed our marks, but beat predicting no change between like cases. The others' mean misses were: HISS 0.36 eV (17%), r²SCAN 0.39 eV (18%). At the Si and Ge of a channel, its barriers counted from H₂ in the gas were on average 0.33 eV too low (21%), and its energies to free an H atom 0.48 eV too high (18%). Some of the measured barriers count from H₂ dissolved in the oxide, which could move that first error by 0.1 eV (6%) either way. Those are all in Si, SiGe, SiC or SiO₂, and no other material's, passivant's or step's energy was checked. r²SCAN's anharmonic X–H stretches were on average 2.6% from 12 measured ones, some of them on free surfaces. That failed our check, as it did no better between like cases than predicting no change. Against 10 measured levels of dangling bonds at Si and SiC under SiO₂, HSE06 was 0.58 eV off on average (28% of the gap). That failed our check, as it did no better between like cases than predicting no change. On Si its +1/0 levels were on average 0.31 eV too low (28%), and its 0/−1 levels 0.13 eV too high (12%). On SiC those of a C adatom over a second-layer C, which may not be the measured centre, were 2.01 eV too high (62%). Against 46 measured levels of main-group defects in bulk crystals, placed in the middle of such stacks' channels, HSE06 gave a value for 43, and was 0.13 eV off on average (7% of the gap). That missed our marks, but beat predicting no change between like cases. Against 24 measured levels of transition metals placed likewise, HSE06 was 0.18 eV off on average (13% of the gap). That passed our check. Against 9 measured levels in insulators, which are less surely assigned, HSE06 gave a value for 7, and was 0.54 eV off on average (8% of the insulator's calculated gap), mostly too low. That missed our marks, but beat predicting no change between like cases. Against 36 measured valence offsets at insulators, HSE06 was 0.73 eV off on average (36% of their size), mostly too low. That missed our marks, but beat predicting no change between like cases. HSE06's isotropic hyperfine couplings were a median of 22% from 9 measured ones. That missed our marks, but beat predicting no change between like cases. For amorphous HfO₂ on amorphous SiO₂, the HSE06 barrier for holes from amorphous HfO₂ into amorphous SiO₂, as a mean over its interfaces, is 0.37 eV (36%) under the median of 2 laboratories' measurements."], "members": [{"member": "at a depth of 1.2 Å (O222, which was bonded to three Hf)", "note": "At mid-gap HSE06 has the charge +2 when bare, and +3 with the passivant. In HSE06's charge +3 the passivant has left the vacancy's neighbours, and bonds only to O50. The vacancy has itself moved or spread, so that charge's energies and levels include a rearrangement, which the bare defect's may lack. In HSE06's charge +2 the passivant has left the vacancy's neighbours, and bonds only to O50. That charge's energies and levels are those of the open vacancy with the passivant beside it. Bare: In r²SCAN charge +2 lies 0.79 eV lower, by its relaxation alone, once the defect has moved to a site nearby, which isn't counted here. With the passivant: In HSE06 these atoms have left their sites in the clean stack, by up to 1.9 Å: in charge +3, O80; in charge −1, O207. The energies and levels of such a charge include that rearrangement. With the passivant: In charge −1 the atoms ended in different forms in HSE06 and r²SCAN, so part of their difference is one of structure. With the passivant: In HSE06's charge +3 the stack has rebonded well beyond the defect, and an atom over 5 Å away has moved by over 1 Å. Its energy and levels include that rearrangement. With the passivant: In HSE06's charge −1 the defect's rebonding has left Si136 short of a bond, about 6 Å away and 2.1 Å into the amorphous SiO₂ from interface 1, amorphous HfO₂ under amorphous SiO₂. A carrier on such an atom counts as staying at the defect, but the place given and the model of the images don't follow it there. ", "HSE06": 3.02, "HISS": 3.18, "r²SCAN": 2.92}, {"member": "at a depth of 2.0 Å (O114, which was bonded to four Hf)", "note": "At mid-gap HSE06 has the charge +2 when bare, and +1 with the passivant. In HSE06's charge +3 the passivant has left the vacancy's neighbours, and bonds only to O50. The stack's own O78 lies within 1.2 Å of the vacant site, so that charge's energies and levels aren't those of an open vacancy. In HSE06's charge +2 the passivant has left the vacancy's neighbours, and bonds only to O222. That charge's energies and levels are those of the open vacancy with the passivant beside it. Bare: In HSE06's charge +2 every held start rebonded, so that the defect left the site at which it was made, or spread into the glass. A level to a charge that stayed includes that rearrangement, which needn't be undone when the carrier returns. Bare: In r²SCAN charge +1 lies 0.61 eV lower, by its relaxation alone, once the defect has moved to a site nearby, which isn't counted here. With the passivant: In r²SCAN charge +3 lies 0.66 eV lower, by its relaxation alone, once the defect has moved to a site nearby, which isn't counted here. With the passivant: In r²SCAN charge +2 lies 0.63 eV lower, by its relaxation alone, once the defect has moved to a site nearby, which isn't counted here. With the passivant: In HSE06 these atoms have left their sites in the clean stack, by up to 1.8 Å: in charge +3, O78; in charge −1, −2 and −3, H226. The energies and levels of such a charge include that rearrangement. With the passivant: In HSE06's charge +3 the stack has rebonded well beyond the defect, and an atom over 5 Å away has moved by over 1 Å. Its energy and levels include that rearrangement.", "HSE06": 2.21, "HISS": 2.1, "r²SCAN": 2.54}, {"member": "at a depth of 2.7 Å (O80, which was bonded to three Hf)", "note": "At mid-gap HSE06 has the charge +2 when bare, and +1 with the passivant. Bare: In HSE06's charge +2 and +1 the atoms that have moved or rebonded reach nearly or right across the cell, so that form may need its own periodic images. In HSE06's charge +3 the passivant has left the vacancy's neighbours, and bonds only to O79. That charge's energies and levels are those of the open vacancy with the passivant beside it. In HSE06's charge +2 the passivant has left the vacancy's neighbours, and bonds only to O210. That charge's energies and levels are those of the open vacancy with the passivant beside it. Bare: In HSE06's charge +2 the stack has rebonded well beyond the defect, and an atom over 5 Å away has moved by over 1 Å. Its energy and levels include that rearrangement. With the passivant: In r²SCAN charge +3 lies 0.83 eV lower, by its relaxation alone, once the defect has moved to a site nearby, which isn't counted here. With the passivant: In HSE06 these atoms have left their sites in the clean stack, by up to 1.8 Å: in charge −1, O191. The energies and levels of such a charge include that rearrangement."}, {"member": "at a depth of 5.5 Å (O189, which was bonded to three Hf)", "note": "At mid-gap HSE06 has the charge +2 when bare, and +3 with the passivant. In HSE06's charge +3 the passivant has left the vacancy's neighbours, and bonds only to O107. That charge's energies and levels are those of the open vacancy with the passivant beside it. In HSE06's charge +2 the passivant has left the vacancy's neighbours, and bonds only to O119. That charge's energies and levels are those of the open vacancy with the passivant beside it.", "HSE06": 3.06, "HISS": 3.24, "r²SCAN": 3.04}]}, {"quantity": "the energy that passivation takes up, in eV, with atoms exchanged with their elements and the Fermi level at mid-gap in amorphous HfO₂", "methods_and_checks": ["Plane-wave PAW DFT, with waves that fade out about a cutoff of 510 eV and end at 561, the one k-point (¼, ¼, ¼) and 0.01 eV of Gaussian smearing. The meta-GGA r²SCAN and the screened hybrid HSE06 each relaxed all the atoms, at a fixed lattice. The learned potential PET-MAD proposed the forms. Each defect is in its lowest held charge, and a group such as OH is whole unless a note says otherwise. A layer's band edges are calculated apart, in the same functional on a k-mesh, and lined up by the potential at its inner atoms. They are the bulk material's, and lack a thin layer's confinement, though a monolayer's are those of the lone sheet. A crystal's have r²SCAN's shift from spin–orbit coupling, which nothing else has, and a glass's lie in the tails of its bands. Against 10 measured activation energies of H₂'s reaction with dangling bonds and of the H's loss, with zero-point terms, HSE06 was 0.35 eV off on average (16% of their size). That missed our marks, but beat predicting no change between like cases. The others' mean misses were: HISS 0.36 eV (17%), r²SCAN 0.39 eV (18%). At the Si and Ge of a channel, its barriers counted from H₂ in the gas were on average 0.33 eV too low (21%), and its energies to free an H atom 0.48 eV too high (18%). Some of the measured barriers count from H₂ dissolved in the oxide, which could move that first error by 0.1 eV (6%) either way. Those are all in Si, SiGe, SiC or SiO₂, and no other material's, passivant's or step's energy was checked. r²SCAN's anharmonic X–H stretches were on average 2.6% from 12 measured ones, some of them on free surfaces. That failed our check, as it did no better between like cases than predicting no change. Against 10 measured levels of dangling bonds at Si and SiC under SiO₂, HSE06 was 0.58 eV off on average (28% of the gap). That failed our check, as it did no better between like cases than predicting no change. On Si its +1/0 levels were on average 0.31 eV too low (28%), and its 0/−1 levels 0.13 eV too high (12%). On SiC those of a C adatom over a second-layer C, which may not be the measured centre, were 2.01 eV too high (62%). Against 46 measured levels of main-group defects in bulk crystals, placed in the middle of such stacks' channels, HSE06 gave a value for 43, and was 0.13 eV off on average (7% of the gap). That missed our marks, but beat predicting no change between like cases. Against 24 measured levels of transition metals placed likewise, HSE06 was 0.18 eV off on average (13% of the gap). That passed our check. Against 9 measured levels in insulators, which are less surely assigned, HSE06 gave a value for 7, and was 0.54 eV off on average (8% of the insulator's calculated gap), mostly too low. That missed our marks, but beat predicting no change between like cases. Against 36 measured valence offsets at insulators, HSE06 was 0.73 eV off on average (36% of their size), mostly too low. That missed our marks, but beat predicting no change between like cases. HSE06's isotropic hyperfine couplings were a median of 22% from 9 measured ones. That missed our marks, but beat predicting no change between like cases. For amorphous HfO₂ on amorphous SiO₂, the HSE06 barrier for holes from amorphous HfO₂ into amorphous SiO₂, as a mean over its interfaces, is 0.37 eV (36%) under the median of 2 laboratories' measurements."], "members": [{"member": "at a depth of 1.2 Å (O222, which was bonded to three Hf)", "note": "At mid-gap HSE06 has the charge +2 when bare, and +3 with the passivant. In HSE06's charge +3 the passivant has left the vacancy's neighbours, and bonds only to O50. The vacancy has itself moved or spread, so that charge's energies and levels include a rearrangement, which the bare defect's may lack. In HSE06's charge +2 the passivant has left the vacancy's neighbours, and bonds only to O50. That charge's energies and levels are those of the open vacancy with the passivant beside it. Bare: In r²SCAN charge +2 lies 0.79 eV lower, by its relaxation alone, once the defect has moved to a site nearby, which isn't counted here. With the passivant: In HSE06 these atoms have left their sites in the clean stack, by up to 1.9 Å: in charge +3, O80; in charge −1, O207. The energies and levels of such a charge include that rearrangement. With the passivant: In charge −1 the atoms ended in different forms in HSE06 and r²SCAN, so part of their difference is one of structure. With the passivant: In HSE06's charge +3 the stack has rebonded well beyond the defect, and an atom over 5 Å away has moved by over 1 Å. Its energy and levels include that rearrangement. With the passivant: In HSE06's charge −1 the defect's rebonding has left Si136 short of a bond, about 6 Å away and 2.1 Å into the amorphous SiO₂ from interface 1, amorphous HfO₂ under amorphous SiO₂. A carrier on such an atom counts as staying at the defect, but the place given and the model of the images don't follow it there. ", "HSE06": -0.76, "HISS": -0.92, "r²SCAN": -0.58}, {"member": "at a depth of 2.0 Å (O114, which was bonded to four Hf)", "note": "At mid-gap HSE06 has the charge +2 when bare, and +1 with the passivant. In HSE06's charge +3 the passivant has left the vacancy's neighbours, and bonds only to O50. The stack's own O78 lies within 1.2 Å of the vacant site, so that charge's energies and levels aren't those of an open vacancy. In HSE06's charge +2 the passivant has left the vacancy's neighbours, and bonds only to O222. That charge's energies and levels are those of the open vacancy with the passivant beside it. Bare: In HSE06's charge +2 every held start rebonded, so that the defect left the site at which it was made, or spread into the glass. A level to a charge that stayed includes that rearrangement, which needn't be undone when the carrier returns. Bare: In r²SCAN charge +1 lies 0.61 eV lower, by its relaxation alone, once the defect has moved to a site nearby, which isn't counted here. With the passivant: In r²SCAN charge +3 lies 0.66 eV lower, by its relaxation alone, once the defect has moved to a site nearby, which isn't counted here. With the passivant: In r²SCAN charge +2 lies 0.63 eV lower, by its relaxation alone, once the defect has moved to a site nearby, which isn't counted here. With the passivant: In HSE06 these atoms have left their sites in the clean stack, by up to 1.8 Å: in charge +3, O78; in charge −1, −2 and −3, H226. The energies and levels of such a charge include that rearrangement. With the passivant: In HSE06's charge +3 the stack has rebonded well beyond the defect, and an atom over 5 Å away has moved by over 1 Å. Its energy and levels include that rearrangement.", "HSE06": 0.06, "HISS": 0.16, "r²SCAN": -0.21}, {"member": "at a depth of 2.7 Å (O80, which was bonded to three Hf)", "note": "At mid-gap HSE06 has the charge +2 when bare, and +1 with the passivant. Bare: In HSE06's charge +2 and +1 the atoms that have moved or rebonded reach nearly or right across the cell, so that form may need its own periodic images. In HSE06's charge +3 the passivant has left the vacancy's neighbours, and bonds only to O79. That charge's energies and levels are those of the open vacancy with the passivant beside it. In HSE06's charge +2 the passivant has left the vacancy's neighbours, and bonds only to O210. That charge's energies and levels are those of the open vacancy with the passivant beside it. Bare: In HSE06's charge +2 the stack has rebonded well beyond the defect, and an atom over 5 Å away has moved by over 1 Å. Its energy and levels include that rearrangement. With the passivant: In r²SCAN charge +3 lies 0.83 eV lower, by its relaxation alone, once the defect has moved to a site nearby, which isn't counted here. With the passivant: In HSE06 these atoms have left their sites in the clean stack, by up to 1.8 Å: in charge −1, O191. The energies and levels of such a charge include that rearrangement.", "HSE06": 0.02, "HISS": -0.07}, {"member": "at a depth of 5.5 Å (O189, which was bonded to three Hf)", "note": "At mid-gap HSE06 has the charge +2 when bare, and +3 with the passivant. In HSE06's charge +3 the passivant has left the vacancy's neighbours, and bonds only to O107. That charge's energies and levels are those of the open vacancy with the passivant beside it. In HSE06's charge +2 the passivant has left the vacancy's neighbours, and bonds only to O119. That charge's energies and levels are those of the open vacancy with the passivant beside it.", "HSE06": -0.8, "r²SCAN": -0.71}]}, {"quantity": "the level +3/+2 with the passivant, in eV over the valence edge of amorphous HfO₂"}, {"quantity": "the level +3/+1 with the passivant, in eV over the valence edge of amorphous HfO₂"}, {"quantity": "the level +2/+1 with the passivant, in eV over the valence edge of amorphous HfO₂"}, {"quantity": "the level +1/0 with the passivant, in eV over the valence edge of amorphous HfO₂"}, {"quantity": "the level +1/−1 with the passivant, in eV over the valence edge of amorphous HfO₂"}, {"quantity": "the level 0/−1 with the passivant, in eV over the valence edge of amorphous HfO₂"}]}